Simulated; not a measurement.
{"subject": "SnO₂ with Ce on 6.25% of the Sn sites (1.7×10²¹ cm⁻³)", "series": ["Dopants on 6.25% of the Sn sites of SnO₂ (1.7×10²¹ cm⁻³)", "Ce on Sn in SnO₂"], "host": {"name": "SnO₂", "space_group": "P4_2/mnm", "conventional_vectors_ang": {"a": [4.759, 0.0, 0.0], "b": [0.0, 4.759, 0.0], "c": [0.0, 0.0, 3.201]}, "about": "Its lattice was relaxed beforehand in our DFT code, with r²SCAN.", "conduction_edge_at": "Γ", "valence_edge_at": "Γ"}, "cell": {"about": "One neutral dopant in a periodic cell with the undoped lattice, so the dopants form an ordered array, all of them substitutional, with no pairs, clusters or compensating defects. It doesn't show whether so much can be dissolved, or how much of it would be active in a real sample. In particular, one neutral dopant can't form a negative DX centre by taking another's electron.", "formula": "Sn15O32Ce", "nearest_dopants_apart_ang": 9.3, "vectors_ang": [[4.759, 4.759, 6.402], [-4.759, 4.759, -6.402], [-4.759, -4.759, 6.402]]}, "structure": {"method": "r²SCAN in VASP 6.6.1 (our patched build), on a k-mesh of 3×3×3, through Γ, with our own optimiser. PBEsol first relaxed 6 starts with no symmetry in a cell of 72 atoms: the dopant on its site, with its neighbours moved out or in, with a bond broken in either of two ways, and shaken. r²SCAN then relaxed the lowest few there, each with the symmetry that it nearly had, and the best once more with no symmetry and a bond stretched. The lowest, and up to three others that might be lower at this concentration, were then relaxed in this cell. A form with less symmetry is taken only if it's lower by about 0.03 eV. In r²SCAN, a dopant whose valence differs from the replaced atom's began with a moment, and unless one is given lost it, or was lower without it. A hybrid's own relaxation, which wasn't run, might trap a carrier that this leaves free.", "site": "Sn site, beside 6 O", "point_group": "mmm", "keeps_the_site's_symmetry": true, "dopant's_move_ang": 0.0, "bonds_ang": ["O 2.182", "O 2.182", "O 2.208", "O 2.208", "O 2.208", "O 2.208"], "the_replaced_atom's_bonds_ang": ["O 2.058", "O 2.058", "O 2.067", "O 2.067", "O 2.067", "O 2.067"], "atoms_near_the_dopant_ang": ["Ce 0.000 0.000 0.000", "O 1.543 1.543 0.000", "O -1.543 -1.543 0.000", "O -0.959 0.959 1.742", "O 0.959 -0.959 -1.742", "O 0.959 -0.959 1.742", "O -0.959 0.959 -1.742", "Sn 0.000 0.000 3.251", "Sn 0.000 0.000 -3.251", "O -3.254 1.415 0.000", "O -1.415 3.254 0.000", "O 1.415 -3.254 0.000", "O 3.254 -1.415 0.000", "Sn -2.390 2.390 1.615", "Sn 2.390 -2.390 -1.615", "Sn 2.390 -2.390 1.615", "Sn -2.390 2.390 -1.615", "Sn 2.421 2.421 1.611", "Sn -2.421 -2.421 -1.611", "Sn -2.421 -2.421 1.611", "Sn 2.421 2.421 -1.611", "O 1.455 1.455 3.182", "O -1.455 -1.455 -3.181", "O 1.455 1.455 -3.181", "O -1.455 -1.455 3.182"]}, "lattice_strain": {"method": "r²SCAN in VASP 6.6.1 (our patched build): the doped cell's stress, less the undoped cell's and corrected for the plane waves' cutoff and the forces left on its atoms, over the host's stiffness. This is the strain that would free the cell, to first order, averaged over the dopant's orientations. It includes the free carriers' own effect. The bands below are at the undoped lattice, and the gap's further change is the undoped host's under this strain, in r²SCAN.", "known_error": "Against measured lattices, for 17 dopants in Si, Ge, diamond, GaAs, GaSb and two oxides, the median error in the strain over the dopants' density was 0.25 Å³, or 9%, with every sign right, which passed our check. In those oxides, Nb's in SrTiO₃ was 1% too large, and Sn's in In₂O₃ 37% too small. It has no layered host.", "mean_linear_strain_percent": 0.625, "by_axis_percent": {"across c": 0.556, "along c": 0.761}, "linear_strain_over_the_dopants'_density_ang3": 3.62, "gap's_further_change_eV": -0.223}, "bands": {"method": "Each method is a self-consistent run in VASP 6.6.1 (our patched build) on the structure above, with a Gaussian smearing of 0.08 eV and no spin–orbit coupling. Our own script unfolds its orbitals by projecting them on the host's Bloch states. A doped cell's band edge is where most of the weight of the host's edge state has gone, so the dopant's own states may lie in the gap beyond it. Where the dopant splits degenerate states, an edge or valley is the mean of those that fold onto one k-point of the cell. Changes are from the same cell with no dopant, and an edge's own shift is against the mean potential at the cores of the host's atoms beyond the dopant's neighbours. A share on an atom is that of the weight within all the atoms' spheres. Carriers count as free where over half of their orbital (or 35%, if that gives a whole number of them) lies on the host's few states nearest the edge, or nearly all on its nearest dozen, and the edge itself holds some. Two filled orbitals that share one such state evenly count as one. The plane waves reach 430 eV, with the PAW files Ce_GW, O_GW and Sn_d. The array folds host states near the conduction edge onto each other, and the dopant's self-consistent potential mixes them. The scattering potential is the root-mean-square matrix element between those that first become nearly level, about 1.90 eV from the edge and 0.82 Å⁻¹ apart, times the cell's volume. Where a second band is nearly level at the same wavevector, the mean includes the element with it too, which may be zero by symmetry. In the Born approximation the rate of scattering between them goes as its square. It isn't a mobility, and says nothing of scattering between other states. It's left out where the dopant mixes them strongly with further levels. Levels are from the doped cell's valence edge, and their ranges are over the k-points that were run. The dopant's own are the states with over a quarter of their weight on it, within the energies that were looked at.", "known_error": "For 11 isovalent dopants in tetrahedral hosts and In₂O₃, HSE06's change of gap, with the lattice free, always had the measured sign, and a median error of 0.02 eV, or 18% (15 to 34% in the meta-GGAs). It missed our check on the differences between one host's dopants. In our tests on F in ZnO and Al in Si, a cutoff of 620 eV with finer grids moved the meta-GGAs' change of gap, Fermi level and mass by at most 1%. For Al in 54 atoms of Si, a finer k-mesh moved HSE06's by 3%, 1% and under 1%. The array's shape matters. For 147 dopants in two shapes of cell, scaled to one concentration, r²SCAN's change of gap differed by a median of 0.012 eV (28% of it), and for one in ten by over 0.04 eV, or more than its own size.", "HSE06, a screened hybrid": {"k_mesh": "2×2×2, shifted off Γ", "spin": "It was run without spin.", "outcome": "It gives no free carriers.", "undoped_gap_eV": 2.827, "gap_change_eV": 0.378, "conduction_edge": {"shift_eV": 0.37, "weight_kept_percent": 86, "on_the_dopant_percent": 0.5}, "valence_edge": {"shift_eV": -0.007, "weight_kept_percent": 98, "on_the_dopant_percent": 0.0}, "gap_between_the_cell's_filled_and_empty_bands_at_the_k_points_run_eV": 3.204, "dopant's_own_levels": [{"shell": "f", "lies": "in the conduction band", "mean_eV": 4.45, "range_eV": [4.21, 4.79], "filled_percent": 0, "on_the_dopant_percent": 91}], "energies_looked_at_eV": [-1.2, 6.7]}, "r²SCAN, a meta-GGA": {"k_mesh": "5×5×5, through Γ", "spin": "It was run without spin.", "outcome": "It gives no free carriers.", "undoped_gap_eV": 1.787, "gap_change_eV": 0.387, "conduction_edge": {"shift_eV": 0.371, "weight_kept_percent": 85, "on_the_dopant_percent": 0.6}, "valence_edge": {"shift_eV": -0.016, "weight_kept_percent": 98, "on_the_dopant_percent": 0.0}, "gap_between_the_cell's_filled_and_empty_bands_at_the_k_points_run_eV": 2.175, "conduction_band_at_the_level_that_one_electron_for_each_dopant_would_reach": {"slope_over_the_undoped_band's": 0.93, "with_only_the_seven_nearest_put_down_to_the_array": 0.89, "with_the_array's_own_slowing": 0.86, "weight_kept_percent": 73, "on_the_dopant_percent": 8.9, "mostly_in_its_shell": "f", "on_the_replaced_atom_when_undoped_percent": 3.2}, "scattering_potential_for_electrons_eV_ang3": 17.0, "dopant's_own_levels": [{"shell": "f", "lies": "in the conduction band", "mean_eV": 2.83, "range_eV": [2.43, 3.41], "filled_percent": 0, "on_the_dopant_percent": 93}], "energies_looked_at_eV": [-1.2, 5.7]}, "TASK, a meta-GGA made for band gaps": {"k_mesh": "5×5×5, through Γ", "spin": "It was run without spin.", "outcome": "It gives no free carriers.", "undoped_gap_eV": 2.658, "gap_change_eV": 0.386, "conduction_edge": {"shift_eV": 0.366, "weight_kept_percent": 86, "on_the_dopant_percent": 0.5}, "valence_edge": {"shift_eV": -0.021, "weight_kept_percent": 98, "on_the_dopant_percent": 0.0}, "gap_between_the_cell's_filled_and_empty_bands_at_the_k_points_run_eV": 2.728, "conduction_band_at_the_level_that_one_electron_for_each_dopant_would_reach": {"slope_over_the_undoped_band's": 0.99, "with_only_the_seven_nearest_put_down_to_the_array": 0.94, "with_the_array's_own_slowing": 0.91, "weight_kept_percent": 82, "on_the_dopant_percent": 3.4, "mostly_in_its_shell": "f", "on_the_replaced_atom_when_undoped_percent": 3.3}, "scattering_potential_for_electrons_eV_ang3": 32.0, "impurity_bands_in_the_gap": [{"mean_eV": 2.89, "range_eV": [2.73, 2.99], "filled_percent": 0, "on_the_dopant_percent": 98, "on_its_neighbours_percent": 1, "can_hold_electrons": 6}], "dopant's_own_levels": [{"shell": "f", "lies": "in the conduction band", "mean_eV": 3.14, "range_eV": [2.73, 3.65], "filled_percent": 0, "on_the_dopant_percent": 94}], "energies_looked_at_eV": [-1.2, 6.5], "notes": ["The cell's own gap is narrower than that between these edges, since other states lie between them."]}, "LAK, a meta-GGA made for gaps and bonding": {"k_mesh": "5×5×5, through Γ", "spin": "It was run without spin.", "outcome": "It gives no free carriers.", "undoped_gap_eV": 2.191, "gap_change_eV": 0.376, "conduction_edge": {"shift_eV": 0.361, "weight_kept_percent": 86, "on_the_dopant_percent": 0.4}, "valence_edge": {"shift_eV": -0.016, "weight_kept_percent": 98, "on_the_dopant_percent": 0.0}, "gap_between_the_cell's_filled_and_empty_bands_at_the_k_points_run_eV": 2.512, "conduction_band_at_the_level_that_one_electron_for_each_dopant_would_reach": {"slope_over_the_undoped_band's": 0.96, "with_only_the_seven_nearest_put_down_to_the_array": 0.92, "with_the_array's_own_slowing": 0.89, "weight_kept_percent": 78, "on_the_dopant_percent": 5.7, "mostly_in_its_shell": "f", "on_the_replaced_atom_when_undoped_percent": 3.4}, "scattering_potential_for_electrons_eV_ang3": 25.0, "impurity_bands_in_the_gap": [{"mean_eV": 2.51, "range_eV": [2.51, 2.51], "filled_percent": 0, "on_the_dopant_percent": 99, "on_its_neighbours_percent": 0, "can_hold_electrons": 2}], "dopant's_own_levels": [{"shell": "f", "lies": "in the gap", "mean_eV": 2.51, "range_eV": [2.51, 2.51], "filled_percent": 0, "on_the_dopant_percent": 99}, {"shell": "f", "lies": "in the conduction band", "mean_eV": 3.09, "range_eV": [2.82, 3.7], "filled_percent": 0, "on_the_dopant_percent": 92}], "energies_looked_at_eV": [-1.2, 6.1], "notes": ["The cell's own gap is narrower than that between these edges, since other states lie between them."]}, "agreement": "The methods agree on the number of free carriers. At the undoped lattice the gap widens in HSE06, r²SCAN, TASK and LAK."}, "run_times": ["PBEsol relaxation of a doped cell in VASP, 7 runs (72 atoms): 318 to 2,886 s each on 8 vCPUs (AMD EPYC, Intel Xeon).", "r²SCAN relaxation of a doped cell in VASP, 3 runs (72 atoms): 692 to 2,573 s each on 32 vCPUs (AMD EPYC, Intel Xeon).", "r²SCAN relaxation of a doped cell in VASP (48 atoms): 1,505 s on 16 vCPUs (AMD EPYC).", "r²SCAN stress of the doped cell in VASP (48 atoms): 1,454 s on 32 vCPUs (AMD EPYC).", "r²SCAN stress of the undoped cell in VASP (48 atoms): 475 s on 32 vCPUs (AMD EPYC).", "r²SCAN bands of the doped cell in VASP (48 atoms): 644 s on 32 vCPUs (AMD EPYC).", "r²SCAN bands of the undoped cell in VASP (48 atoms): 468 s on 32 vCPUs (AMD EPYC).", "TASK bands of the doped cell in VASP (48 atoms): 934 s on 32 vCPUs (Intel Xeon).", "TASK bands of the undoped cell in VASP (48 atoms): 448 s on 32 vCPUs (AMD EPYC).", "LAK bands of the doped cell in VASP (48 atoms): 775 s on 32 vCPUs (AMD EPYC).", "LAK bands of the undoped cell in VASP (48 atoms): 436 s on 32 vCPUs (AMD EPYC).", "HSE06 bands of the doped cell in VASP (48 atoms): 3,140 s on 32 vCPUs (AMD EPYC).", "HSE06 bands of the undoped cell in VASP (48 atoms): 1,456 s on 32 vCPUs (Intel Xeon)."]}